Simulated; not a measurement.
{"film": "amorphous In–Ga oxide (In:Ga = 2:1)", "defect": "one H in an oxygen vacancy", "series": "Single H atoms in oxygen vacancies in amorphous In–Ga oxide (In:Ga = 2:1), from site to site", "method": "Plane-wave PAW DFT in our DFT code, at the one k-point (¼, ¼, ¼) and at the film's own fixed lattice. r²SCAN found the structures, with the middle of a smooth cutoff at 330 eV in the searches and then at 540 eV. HSE06, DD-PBE0 and HISS are single points at those structures, at 510 eV. DD-PBE0 has 1/ε∞ = 0.259 of exact exchange, by the film's calculated ε∞, and HISS is a double range-separated hybrid. An even number of electrons was relaxed without spin, and then tested for a lower magnetic state in r²SCAN, but in the hybrids only at saddles with a narrow gap. \"HSE06, relaxed\" is no single point, but has each structure converged again in HSE06. At each charge DFT relaxed starting structures about the site, and for a full shell that stayed there a learned potential proposed more. The lowest form at the site was taken, which needn't be the lowest in the cell. Where hops were searched, it then settled, step by step, into any lower minimum that it reaches with its electrons kept, either over less than 0.2 eV or, if that minimum is no hop away, by a way no higher than its lowest hop. Values are for the settled form unless they say otherwise. Only forms with the H on metal were searched, and a hydroxyl beside trapped electrons may lie lower. Further electrons count as the defect's if a metal within 4.2 Å of the H has a good share of them, so their trap may be a new bond beside it. Some starts at −1 moved metals or an O by 1 to 3 Å to make room for one, and how fast such a form arises is unknown. The learned potential followed up only the first round of those starts, and only where that gave a new or lower form. A formation energy has the Fermi level at the conduction edge, counts O from ½O₂ and H from ½H₂ at rest, and has Kumagai and Oba's correction for a charge's images. A level (q/q′) is the Fermi level at which those charges tie. Levels are counted from the same method's conduction edge in the perfect cell, with its atoms at rest, so a negative one is in the gap and a positive one in the band. That edge is at Γ, from a 2×2×2 mesh. Electrons that spread over more than a quarter of the atoms are the band's, and give no value. Atoms' shares and charges, lengths and harmonic wavenumbers are r²SCAN's. A free energy adds the ideal gas and three modes for each atom that comes or goes, and no other change in the film's vibrations or edges. To see whether the glass itself had relaxed, each full shell's form was undone, with any missing O put back in the best of up to 25 holes. A form one hop away wasn't, and may include such a gain. It's the end of one of the lowest few hops, and others may end lower. In, Ga and Zn count as bonded to O within 2.65, 2.35 and 2.5 Å, and to H within 2.45, 2.2 and 2.25. A bond to O is broken or made if it passes that by 0.15 Å on both sides. Coordinates are in Å from the O, the vacant site, the H or the middle of two H.", "film's_making": "The film is modelled by 8 cubic, periodic and stoichiometric cells of 180 atoms, with no surface and no hydrogen of their own. A learned potential cooled each from a melt, at 10 K/ps from 1,900 to 700 K, at no pressure. r²SCAN relaxed the cells to zero pressure, though a cube keeps a shear stress of about 1 GPa, and aged them: it put a vacancy (neutral, and +2) or a proton at each O, or a hydride beside each metal atom, relaxed, undid that and relaxed again, and kept any form that was over 0.04 eV lower with no O–O or metal–metal bond. A wider search can still find lower ones. A sputtered or ALD film isn't made so, and its structure may differ.", "known_errors": "At 34 sites r²SCAN's search was repeated with twice the effort and another seed. Of their 60 forms, 49 kept their energy within 0.05 eV. Seven came out lower, by up to 0.4 eV (about 30% of r²SCAN's gap), and four higher, by up to 0.75. Forms in five compositions were relaxed again in cells eight times as large, in r²SCAN at the lower cutoff and with no new search. Some bare vacancies then gave their electrons to the band, and fell by 0.4 to 1.5 eV (30% of r²SCAN's gap or more), so the small cell can hold forms that a film wouldn't. They were all three neutral ones whose filled level lay within 0.3 eV of the conduction edge, three of 13 from there to 0.7, and seven of nine at +1 within 0.6, but none of 13 deeper forms. With electrons kept at the defect, 39 levels moved by 0.05 eV (root mean square; 4% of that gap), and 81 formation energies by 0.06, but 20 others, in which more than five atoms move over 0.5 Å, by 0.18 (15%). At the same structures, 16 r²SCAN levels differed in VASP by 0.04 eV, and 40 formation energies by 0.07 (root mean squares; 3 and 5% of the gap). From each method's conduction edge, 29 levels lay on average 0.57 eV higher in r²SCAN than in the RPA with G₀W₀'s edge, and 0.40 higher in HSE06 (19 and 14% of G₀W₀'s gap). DD-PBE0's and HISS's differed from the RPA's by 2 and 5% of it (root mean squares), though their gaps are 17% wider. Those tests were made before starts that rearrange the film were added at −1. With about twice the starts, that form's energy then stayed within 0.05 eV at 11 of 16 sites, fell at two, by up to 0.7 eV (about half of r²SCAN's gap), and rose at three, by up to 0.5. In cells eight times as large, 20 forms with two electrons trapped beside one H were relaxed again too. Five of the nine whose filled level lay over r²SCAN's conduction edge or within 0.3 eV of it gave them to the band, but none of 11 deeper ones. With their electrons kept, their levels moved by 0.05 eV (root mean square; 3% of r²SCAN's gap). ", "lab_check": "We found no measured thermodynamic level or formation energy of this defect in an amorphous film, so those and their trends with composition are unchecked. In crystalline ZnO, r²SCAN makes H on an O site a shallow donor, as is observed. Five of hydrogen's harmonic wavenumbers in crystalline ZnO and In₂O₃ were 5.3% from measured ones in r²SCAN (root mean square, with the stretches' anharmonicity taken out), which just misses our bar of 5%. This defect's two were 8% low and 5% high. HSE06's gap of amorphous InGaZnO₄ is 21% under measured ones, and DD-PBE0's and HISS's are 8 to 9% over.", "cell": {"atoms": "In48 Ga24 O108", "side_Å": 13.25, "film's_density_g/cm³": 6.44}, "site": "cell 1, site 125 (InGa2), an O that was chosen at random, apart from its cell's others", "that_O_in_the_perfect_film": {"its_metals_(and_how_many_O_each_has)": "Ga at 1.87 Å (4 O), Ga at 1.92 Å (5 O), In at 2.24 Å (6 O)", "Bader_charge_e": -1.3, "electron's_potential_energy_over_the_mean_at_O_eV": 0.44, "atoms_within_3.5_Å_xyz": "O 0.00 0.00 0.00; Ga -1.05 -1.55 0.04; Ga 1.33 0.14 -1.38; In -1.63 1.00 -1.17; O -1.98 -0.81 1.51; O 1.81 1.86 -0.63; Ga -0.71 0.09 2.59; O 0.96 -1.69 -1.91; O -2.01 -1.16 -1.50; O 0.02 0.77 -2.68; O -1.57 2.55 0.24; O 0.78 -1.12 2.69; Ga 1.14 -2.54 1.60; O -0.35 -3.13 0.63; O 0.38 1.58 2.81; In 1.75 2.35 1.40; O 2.53 -2.23 0.44"}, "cell's_gap_eV": {"r²SCAN": 1.44, "HSE06": 2.44, "DD-PBE0": 3.22, "HISS": 3.4, "HSE06, relaxed": 2.55}, "calculated_static_permittivity_in_the_correction": 14.8, "charges": [{"charge": "+1", "starting_structures": "25", "hydrogen_is": "H on metal", "hydrogen": [{"nearest_O_Å": 2.475, "its_metals": "Ga at 1.72 Å (4 O), In at 2.01 Å (4 O)", "Bader_charge_e": -0.47}], "has_settled_at_another_O_site": {"its_metals_(and_how_many_O_each_has)": "Ga at 1.89 Å (5 O), Ga at 1.90 Å (4 O), In at 2.18 Å (5 O)", "Bader_charge_e": -1.31, "electron's_potential_energy_over_the_mean_at_O_eV": 0.29}, "from_the_chosen_site_Å": 2.18, "film's_change": {"furthest_move": "O by 1.51 Å", "move_over_0.5_Å": "2 O, 1 Ga and 1 In", "bonds_broken": "2 In–O", "bonds_made": "1 In–O and 1 Ga–O"}, "atoms_within_3.5_Å_xyz": "H 0.00 0.00 0.00; Ga -0.61 0.46 -1.54; In 1.69 -0.82 0.71; O -0.60 2.25 -0.85; O 0.37 -2.52 0.31; O -1.30 -1.42 -1.80; O 2.60 0.77 -0.29; O 0.96 0.14 -2.55; O -1.19 -0.91 2.42; In -0.27 2.71 1.19; O -2.99 -0.03 0.44; Ga -1.07 -2.46 1.45; O 1.34 1.80 2.11; Ga -2.82 -1.56 -0.64; In 0.61 -2.73 -1.77; Ga 2.35 1.26 -2.04; Ga -2.61 0.37 2.28", "H's_wavenumbers_cm⁻¹": [1409, 873, 851], "formation_energy_eV": {"r²SCAN": 2.58, "HSE06": 2.66, "DD-PBE0": 3.01, "HISS": 3.37, "HSE06, relaxed": 2.74}, "of_which_the_images'_correction_in_r²SCAN_eV": 0.1, "formation_energy_at_the_chosen_site,_before_it_settles_eV": {"r²SCAN": 2.66, "HSE06": 2.65, "DD-PBE0": 3.01, "HISS": 3.32, "HSE06, relaxed": 2.73}, "to_add_for_a_free_energy_eV": {"for its O, against 0.2 bar of O₂": {"100 °C": -0.4}, "for its H, against 0.05 bar of H₂": {"100 °C": 0.31}, "note": "Those two gases can't be in equilibrium together. In H₂, water sets a far lower potential for O, which wasn't calculated."}}, {"charge": "0", "starting_structures": "10, of which 9 gave electrons to the conduction band", "hydrogen_is": "H on metal", "hydrogen": [{"nearest_O_Å": 2.434, "its_metals": "Ga at 1.80 Å (4 O), In at 1.97 Å (5 O)", "Bader_charge_e": -0.49}], "trapped_electrons": {"of_the_highest_filled_level": "Ga with 3 O has 26% (and gains 0.44 e), Ga with 4 O has 9% (and gains 0.17 e)", "closest_of_those_metals": "Ga–Ga at 2.80 Å, against 2.87 in the perfect film"}, "from_the_chosen_site_Å": 0.44, "film's_change": {"furthest_move": "O by 1.37 Å", "move_over_0.5_Å": "1 O and 1 In", "bonds_broken": "1 In–O and 1 Ga–O", "bonds_made": "1 In–O and 1 Ga–O"}, "trapped_electrons'_Kohn–Sham_level_eV": {"r²SCAN": 0.06, "HSE06": -0.38, "DD-PBE0": -1.1, "HISS": -0.96, "HSE06, relaxed": -0.58}, "formation_energy_eV": {"r²SCAN": 5.01, "HSE06": 5.05, "DD-PBE0": 5.09, "HISS": 5.63, "HSE06, relaxed": 5.06}}, {"charge": "−1", "starting_structures": "95, of which 75 gave electrons to the conduction band and 1 trapped their charge elsewhere in the film", "hydrogen_is": "H on metal", "hydrogen": [{"nearest_O_Å": 2.385, "its_metals": "Ga at 1.71 Å (4 O), Ga at 1.82 Å (4 O)", "Bader_charge_e": -0.5}], "trapped_electrons": {"of_the_highest_filled_level": "In with 4 O has 34% (and gains 0.92 e), In with 5 O has 6% (and gains 0.10 e)", "closest_of_those_metals": "In–In at 3.23 Å, against 3.71 in the perfect film"}, "from_the_chosen_site_Å": 0.54, "film's_change": {"furthest_move": "O by 1.75 Å", "move_over_0.5_Å": "1 O", "bonds_broken": "2 In–O", "bonds_made": "2 In–O and 1 Ga–O"}, "atoms_within_3.5_Å_xyz": "H 0.00 0.00 0.00; Ga -1.15 -1.23 -0.30; Ga 0.95 0.40 -1.50; O 0.39 -1.47 -1.83; O -2.17 -0.41 1.17; O 1.33 2.04 -0.65; O 0.35 -0.81 2.62; Ga 0.65 -2.30 1.58; Ga -1.21 0.34 2.60; O 2.04 -2.03 0.41; O -2.31 -0.71 -1.65; In -2.08 1.63 -1.30; O -0.29 0.95 -2.81; O -0.81 -2.84 0.56; O -0.20 1.90 2.64; In 1.30 2.67 1.38; O 2.62 0.02 -2.31", "H's_wavenumbers_cm⁻¹": [1382, 1218, 660], "trapped_electrons'_Kohn–Sham_level_eV": {"r²SCAN": 0.12, "HSE06": -0.3, "DD-PBE0": -1.0, "HISS": -0.71, "HSE06, relaxed": -0.44}, "formation_energy_eV": {"r²SCAN": 4.92, "HSE06": 4.51, "DD-PBE0": 4.19, "HISS": 4.47, "HSE06, relaxed": 4.43}, "of_which_the_images'_correction_in_r²SCAN_eV": 0.06, "to_add_for_a_free_energy_eV": {"for its O, against 0.2 bar of O₂": {"100 °C": -0.4}, "for its H, against 0.05 bar of H₂": {"100 °C": 0.32}, "note": "Those two gases can't be in equilibrium together. In H₂, water sets a far lower potential for O, which wasn't calculated."}}], "level_(+1/−1)_from_the_conduction_edge_eV": {"r²SCAN": 1.17, "HSE06": 0.92, "DD-PBE0": 0.59, "HISS": 0.55, "HSE06, relaxed": 0.85}, "stable_charge_at_the_conduction_edge,_before_any_hop": {"r²SCAN": "+1", "HSE06": "+1", "DD-PBE0": "+1", "HISS": "+1", "HSE06, relaxed": "+1"}, "those_methods_agree_on_it": true, "notes": ["At charge +1, it settled outside the places or the bonding that were searched, and the values are for where it went.", "At charge 0, in r²SCAN, HSE06 and relaxed HSE06, the highest filled level lies over the conduction edge or within 0.6 eV of it, so in a larger cell the band may take its electrons.", "At charge −1, in r²SCAN, the highest filled level lies over the conduction edge or within 0.3 eV of it, so in a larger cell the band may take its electrons."], "note_on_the_runs": "A run of rough relaxations has up to four, with the time of all and the steps of the longest.", "run_times": ["rough r²SCAN relaxations of a search, in our DFT code, 19 runs (180 atoms): 87 to 602 s each on 8 vCPUs (AMD EPYC).", "relaxations with a learned potential, and not DFT (180 atoms): 8 s on one shared H100.", "rough r²SCAN relaxations of a search, in our DFT code, 35 runs (180 atoms): 199 to 2,258 s each on 4 vCPUs (AMD EPYC, AMD EPYC 9755, Intel Xeon).", "r²SCAN relaxation and single point, in our DFT code, 4 runs (180 atoms): 188 to 674 s each on 8 vCPUs (AMD EPYC, AMD EPYC 9755).", "single points in HSE06, DD-PBE0, HISS, with the search for lower states, in our DFT code, 3 runs (180 atoms): 38 to 48 s each on one H200.", "HSE06 relaxation and single point, in our DFT code, 3 runs (180 atoms): 22 to 24 s each on one H200.", "r²SCAN force constants by finite differences, in our DFT code, 3 runs (180 atoms): 179 to 412 s each on 8 vCPUs (AMD EPYC, AMD EPYC 9755).", "single points in HSE06, DD-PBE0, HISS, with the search for lower states, in our DFT code, 2 runs (180 atoms): 46 to 185 s each on one H100.", "HSE06 relaxation and single point, in our DFT code, 2 runs (180 atoms): 25 to 77 s each on one H100.", "the molecule O₂ in each method, in our DFT code (2 atoms): 82 s on one H200.", "the molecule H₂ in each method, in our DFT code (2 atoms): 61 s on one H200.", "rough r²SCAN relaxations of a search, in our DFT code (180 atoms): 18 s on one H200.", "r²SCAN relaxation and single point, in our DFT code (180 atoms): 16 s on one H200.", "single points in r²SCAN, HSE06, DD-PBE0, HISS, with the search for lower states, in our DFT code (180 atoms): 141 s on one H200.", "single points in HSE06, with the search for lower states, in our DFT code (180 atoms): 38 s on one H200."]}